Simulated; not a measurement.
{"formula": "Nb4SnC2Sb", "space_group": "P-6m2", "property": "Mössbauer parameters", "of": {"nucleus": "121Sb"}, "method": {"name": "r²SCAN", "program": "dft", "known_error": "In our tests its isomer shifts missed 16 measured ones by 0.5 mm/s on average, and its quadrupole couplings missed 83 measured ones of various elements, three of them Sb's, by 10% in the median."}, "notes": ["The parameters are for atoms at rest. Velocities are for the γ ray of 37.13 keV. The coupling is eQVzz, for the ground level's tabulated quadrupole moment Q of −543 mb (Stone, IAEA, INDC(NDS)-0833, 2021).", "The isomer shift is against InSb, from the density at the nucleus by a straight line that is fitted to the measured shifts of 16 sites. In our tests that line put InSb itself at +0.47 mm/s, and not at zero. How well it ranks similar crystals hasn't been tested.", "Spin–orbit coupling is left out, which can move the gradients at and beside Sn and Sb. In our tests it moved some heavy elements' by next to nothing, and Bi's in Bi₂Se₃ by over half."], "structure": {"cell": {"a": 3.311, "c": 13.428}, "sites": [["Nb", "2g", 0, 0, 0.337], ["Nb", "2h", "1/3", "2/3", 0.1704], ["Sn", "1a", 0, 0, 0], ["C", "2i", "2/3", "1/3", 0.2538], ["Sb", "1d", "1/3", "2/3", 0.5]], "relaxed_in": "r²SCAN", "starting_structure": "a calculated one from the Open Quantum Materials Database"}, "values": {"sites": {"Sb": {"isomer_shift_mm_per_s": 0.55, "quadrupole_coupling_mm_per_s": 7.51, "Vzz_1e21_V_per_m2": -17.1, "asymmetry": 0, "Vzz_axis": "along c"}}}, "ground_state": {"method": "r²SCAN", "program": "dft", "energy_above_hull_meV_per_atom": 35, "magnetic_order": "none"}, "notes_on_the_results": {"notes": ["By Löwdin's projections, Sb's valence shell holds 1.53 s and 3.46 p electrons, of which the p orbital along the axis of Vzz holds 1.28 electrons, and the two across it 1.09 each on average. These counts move charge from anions to cations, so they compare only between sites with like neighbours, and to about 0.03 electron. In our tests an imbalance of under 0.2 electron followed the gradient poorly. In a few test crystals an s electron was worth about −19 mm/s of shift, and a p electron +1."]}, "run_times": {"this_property": ["r²SCAN single point with electric field gradients (8 atoms, 3,750 k-points): 17 s on 16 vCPUs (AMD EPYC).", "r²SCAN single point with electric field gradients (8 atoms, 1,805 k-points): 22 s on 4 vCPUs (AMD EPYC).", "r²SCAN single point (8 atoms, 900 k-points): 25 s on 4 vCPUs (AMD EPYC).", "Together these used 7.7 vCPU-minutes."]}}